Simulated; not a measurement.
{"formula": "LiMnH3", "space_group": "Pmmn", "property": "Bader charges", "method": {"name": "r²SCAN, with Bader's analysis of the density", "program": "our DFT code", "known_error": "In our tests on over 100 crystals, our DFT code's and VASP's mean charges of an element differed by 0.01 e in the median, and by about 0.3 e at most, in perchlorates, where our DFT code's match a calculation with all the electrons."}, "notes": ["Sites are numbered by element in the order of the structure's list, and are given only where an element's atoms differ by 0.05 e or more.", "A Bader charge is not an oxidation state: in a salt it's usually smaller, and in an alloy it also counts how the atoms share the space.", "Our own script averages the atoms' charges, and gives any maximum of the density on a bond between two like atoms of a non-metal or metalloid to those atoms.", "Electrons between the atoms, as in an electride, count as an atom's unless the density has a maximum there.", "The remaining notes are on the crystal's structure and ground state.", "r²SCAN can give a metal moments that are too large, or that the real one lacks, and can choose the wrong order."], "caution": "The crystal's structure or ground state is in some doubt; see the notes after the results.", "values": {"mean_charges_e": {"Li": 0.88, "Mn": 0.84, "H": -0.57}, "charges_of_unlike_sites_e": {"H1": -0.69, "H2": -0.52}, "mean_basin_volumes_Å3": {"Li": 3.4, "Mn": 10.9, "H": 7.1}}, "structure": {"origin_choice": 2, "cell": {"a": 2.867, "b": 4.479, "c": 5.527}, "sites": [["Li", "2a", 0.25, 0.25, 0.1096], ["Mn", "2b", 0.25, 0.75, 0.4094], ["H", "2b", 0.25, 0.75, 0.0966], ["H", "4e", 0.25, 0.0133, 0.6468]], "relaxed_in": "r²SCAN", "starting_structure": "a calculated one from the Alexandria database"}, "ground_state": {"method": "r²SCAN", "program": "our DFT code", "energy_above_hull_meV_per_atom": 0, "magnetic_order": "ferromagnetic", "kind_of_order_is_decided_in_this_method": false}, "notes_on_the_results": {"notes": ["The remaining notes are on the crystal's structure and ground state.", "The magnetic order is undecided, since the lowest states are too close to rank with confidence."]}, "run_times": {"this_property": ["Our DFT code, r²SCAN single point with Bader charges (10 atoms, 1,248 k-points, spin-polarised): 20 s on 16 vCPUs (Intel Xeon)."]}}